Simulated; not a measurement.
{"formula": "MnGaAlSe4", "space_group": "I-4", "property": "effective masses", "method": {"name": "r²SCAN+rVV10 without spin–orbit coupling or phonons, as the bare bands' conductivity masses, averaged over each edge's carriers at 300 K", "program": "The DFT code and BoltzTraP2 26.3.1", "known_error": "We have no test on magnets, whose masses depend strongly on the functional."}, "notes": ["A carrier's mass is the harmonic mean over directions.", "The distance to the next band is the least at one k-point, among the states within 0.1 eV of the edge.", "The masses are averaged over magnetic domains.", "The moments are held in their order, which a real crystal may have lost at 300 K. Another order, even of nearly the same energy, can halve or double a heavy mass.", "The remaining notes are on the crystal's structure and ground state.", "Without a U, the gap in r²SCAN+rVV10 of a compound with moments on an open d shell can be several times too narrow.", "r²SCAN+rVV10 can choose the wrong magnetic order, or give one to a crystal that really has none."], "structure": {"cell": {"a": 5.668, "c": 10.735}, "sites": [["Mn", "2a", 0, 0, 0], ["Ga", "2b", 0, 0, 0.5], ["Al", "2c", 0, 0.5, 0.25], ["Se", "8g", 0.2343, 0.2471, 0.6352]], "relaxed_in": "r²SCAN+rVV10", "starting_structure": "a calculated one from the Open Quantum Materials Database"}, "values": {"electron_mass_mₑ": 1.1, "electron_masses_by_direction_mₑ": {"in the ab plane": 0.97, "along c": 1.3}, "electron_density_of_states_mass_mₑ": 0.99, "effective_density_of_conduction_states_at_300_K_per_cm3": 2.5e+19, "distance_to_the_next_conduction_band_of_its_spin_eV": 0.27, "hole_mass_mₑ": 2.2, "hole_masses_by_direction_mₑ": {"in the ab plane": 2.4, "along c": 1.9}, "hole_density_of_states_mass_mₑ": 3.5, "effective_density_of_valence_states_at_300_K_per_cm3": 1.6e+20, "distance_to_the_next_valence_band_of_its_spin_eV": 0.03}, "ground_state": {"method": "r²SCAN+rVV10", "program": "dft", "energy_above_hull_meV_per_atom": 0, "magnetic_order": "antiferromagnetic"}, "notes_on_the_results": {"notes": ["The magnetic cell is twice as large as the crystal's primitive cell. That folds the bands, so the next band can be the same one, brought from another wavevector."]}, "run_times": {"this_property": ["r²SCAN+rVV10 single point with band energies, 5 runs (14 atoms, 128 k-points, spin-polarised): from 60 s (bands at 85 k-points) to 2.4 min (bands at 292 k-points) on 16 vCPUs (AMD EPYC), summing to 9.8 min.", "BoltzTraP2, band interpolation and Boltzmann transport (14 atoms, 12 bands, 613 irreducible k-points): 10 s on 4 vCPUs (AMD EPYC).", "Together these used 2.6 vCPU-hours."]}}